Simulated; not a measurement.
{"formula": "Tl4Ta2S11", "space_group": "P-1", "property": "the gap and the moments in a hybrid functional", "method": {"name": "a hybrid functional, starting from the crystal as relaxed in r²SCAN+rVV10", "program": "dft", "settings": {"hybrid": "B3LYP"}, "run_in": "B3LYP", "as_run": ["The DFT code calculated the crystal as relaxed in r²SCAN+rVV10, with no atom moved, in B3LYP, which has 20% exact exchange at every range, with parameters fitted to molecules."], "in_general": "Bands and any moments are made self-consistent in the hybrid from the ground state's magnetic order, with atoms held and without spin–orbit coupling. The less a crystal screens, the more exact exchange it needs. In our tests against 125 nonmagnetic solids' measured gaps, HSE06 was mostly nearer where PBE0 gave under 5 eV, which averaged 0.5 too wide. PBE0 was nearer above. Beyond 6.5 eV both fell short. The DFT code gives the levels and the moments, and our own scripts find the band edges among them.", "caveats": ["Spin–orbit coupling, which is left out, may narrow this gap. In our tests on 202 insulators with thallium, pooled over methods from PBE and r²SCAN to hybrids and G₀W₀, it took 0.15 eV off the gap in the median, and up to 1.0."]}, "notes": ["The DFT code calculated the crystal as relaxed in r²SCAN+rVV10, with no atom moved, in B3LYP, which has 20% exact exchange at every range, with parameters fitted to molecules."], "structure": {"cell": {"a": 7.716, "b": 8.872, "c": 13.251, "alpha": 73.02, "beta": 88.76, "gamma": 85.9}, "sites": [["Tl", "2i", 0.0035, 0.278, 0.3834], ["Tl", "2i", 0.2494, 0.5902, 0.9169], ["Tl", "2i", 0.2819, 0.0278, 0.9316], ["Tl", "2i", 0.4347, 0.2391, 0.522], ["Ta", "2i", 0.1644, 0.8887, 0.3105], ["Ta", "2i", 0.3824, 0.631, 0.198], ["S", "2i", 0.0295, 0.3208, 0.616], ["S", "2i", 0.0966, 0.9337, 0.7484], ["S", "2i", 0.1028, 0.5589, 0.1532], ["S", "2i", 0.1081, 0.8003, 0.1318], ["S", "2i", 0.1322, 0.1381, 0.1693], ["S", "2i", 0.2296, 0.9593, 0.4571], ["S", "2i", 0.2307, 0.5989, 0.3903], ["S", "2i", 0.3826, 0.5156, 0.685], ["S", "2i", 0.4583, 0.3467, 0.257], ["S", "2i", 0.4666, 0.8675, 0.2465], ["S", "2i", 0.4813, 0.2994, 0.9636]], "relaxed_in": "r²SCAN+rVV10", "starting_structure": "a measured one from the Crystallography Open Database"}, "values": {"band_gap_by_B3LYP_in_eV": 2.58}, "notes_on_the_results": {"notes": ["Band gap (B3LYP): 2.58 eV, indirect, from a point near k = (−0.16, 0.21, 0.04) to the zone-boundary point k = (0, 0, 0.5). The least direct gap is 2.63 eV, at a point near k = (0.15, −0.17, 0.03). Spin–orbit coupling, which is left out, may narrow this gap. In our tests on 202 insulators with thallium, pooled over methods from PBE and r²SCAN to hybrids and G₀W₀, it took 0.15 eV off the gap in the median, and up to 1.0. r²SCAN+rVV10's own gap is 1.59 eV, and its least direct gap is 1.64 eV. Here k is in the reciprocal axes of the conventional cell."]}, "run_times": {"this_calculation": ["B3LYP single point with band energies (34 atoms, 8 k-points, bands at 8 k-points): 54 s on 32 vCPUs (AMD EPYC)."]}}